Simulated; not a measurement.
{"formula": "Au", "space_group": "Fm-3m", "property": "relaxed structure and ground state", "method": {"name": "HSEsol", "program": "dft", "in_general": "The crystal is relaxed with density functional theory in a plane-wave PAW code, using HSEsol, a hybrid of PBEsol with a quarter of exact exchange at short range, with spin. DFT starts from a learned potential's guess (PET-MAD or PET-OMat) where that lies near the starting structure, and from the starting structure too where the guess goes far. A few collinear magnetic orders are tried wherever a moment survives, and the relaxation keeps the starting symmetry unless such an order lowers it. All this is at 0 K, for perfectly ordered crystals, without zero-point energy, spin–orbit coupling, a Hubbard U or long-range dispersion forces. Here r²SCAN relaxes each crystal first and searches its magnetic orders. HSEsol then relaxes it again on a coarser k-mesh, and its energy is corrected to the usual mesh by the change that r²SCAN shows between the two. In HSE06, where we tested it, that leaves an error of about 2 meV per atom in an insulator, and up to 20 in a metal. Where both functionals give a crystal no moments and a gap of over 0.15 eV, and r²SCAN shows that the coarser mesh displaces its structure, that is corrected in the same way.", "caveats": ["HSEsol keeps HSE06's screening length, which HSE06's authors chose partly by its agreement with 13 solids' measured band gaps."]}, "notes": ["HSEsol began from r²SCAN's result, and ran on a coarser k-mesh. Its energy is corrected to the usual mesh by the change that r²SCAN shows between the two, which in a metal leaves it uncertain by 5 to 20 meV per atom."], "structure": {"cell": {"a": 4.079}, "sites": [["Au", "4a", 0, 0, 0]], "relaxed_in": "HSEsol", "starting_structure": "a measured one from the Crystallography Open Database", "before_relaxation": {"space_group": "Fm-3m", "cell": {"a": 4.072}, "sites": [["Au", "4a", 0, 0, 0]]}}, "values": {"volume_Å3_per_atom": 16.97, "density_g_per_cm3": 19.28, "formation_energy_eV_per_atom": 0.0, "band_gap_eV": 0.0, "magnetic_order": "none"}, "measured": ["Measured at 293 K: a = 4.072 Å (Suh et al., Journal of Materials Science, 1988; COD 9013035). The relaxed volume is 0.5% larger."], "notes_on_the_results": {"notes": ["Relaxed Au: space group Fm-3m, 1 atom in the primitive cell, 16.97 Å³ per atom, 19.28 g/cm³", "Neighbours: Au has 12 Au at 2.88 Å [cuboctahedron].", "Formation energy: 0.000 eV per atom, from fcc Au (space group Fm-3m).", "Magnetism: no moments. No lower state with moments came from a search in r²SCAN.", "r²SCAN had relaxed the crystal to 17.54 Å³ per atom.", "Band gap (HSEsol): none, so it is a metal."]}, "run_times": {"this_calculation": ["r²SCAN single point, 5 runs (1 atom): from 1 s (14×14×14 k-mesh, light settings) to 3 s (14×14×14 k-mesh, spin-polarised, light settings) on 4 vCPUs, summing to 9 s.", "r²SCAN relaxation, 2 runs (1 atom): 7 s (17×17×17 k-mesh, 5 steps) and 10 s (23×23×23 k-mesh, 4 steps) on 4 vCPUs (Intel Xeon).", "HSEsol relaxation (1 atom, 14×14×14 k-mesh, 5 steps): 60 s on 16 vCPUs (AMD EPYC).", "Together these used 18 vCPU-minutes."]}}